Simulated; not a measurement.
{"formula": "Na2Zn3(SeO3)4", "space_group": "C2/c", "property": "relaxed structure and ground state", "method": {"name": "r²SCAN+D4", "program": "dft", "in_general": "The crystal is relaxed with density functional theory in a plane-wave PAW code, using r²SCAN+D4, with spin. That is r²SCAN, a meta-GGA functional, with the D4 correction for dispersion forces. DFT starts from a learned potential's guess (PET-MAD or PET-OMat) where that lies near the starting structure, and from the starting structure too where the guess goes far. A few collinear magnetic orders are tried wherever a moment survives, and the relaxation keeps the starting symmetry unless such an order lowers it. All this is at 0 K, for perfectly ordered crystals, without zero-point energy, spin–orbit coupling or a Hubbard U. D4 adds an attraction between pairs of atoms, whose strength goes by their elements, their numbers of neighbours and their estimated charges, and a term for triples. For many elements the pairs' strength can change abruptly with the number of neighbours, which put steps of up to 40 meV per atom in the energies of their measured crystals as we scaled the cells. Such steps turned up with Be, Na, Mg, K, Ca, Cr, Mn, Fe, Co, Ni, Rb, Sr, Tc, Ru, Pd, In, Sn, Cs, Ba, Eu, Re, Os, Tl and Pb, though seldom with some of them. Smaller ones, of up to about 7 meV per atom, also turned up with some of the other elements, most often Mo and W."}, "notes": ["The dispersion term of r²SCAN+D4 can change abruptly with an atom's number of neighbours. As we scaled measured crystals' cells, this put steps of up to 18 meV per atom in the energies of some with Na. We didn't check this crystal or its elements' references for such a step. One could make its cell and energy wrong."], "values": {"volume_Å3_per_atom": 13.85, "density_g_per_cm3": 4.28, "formation_energy_eV_per_atom": -1.339, "band_gap_eV": 4.05, "least_direct_gap_eV": 4.2, "magnetic_order": "none"}, "structure": {"cell": {"a": 12.01, "b": 6.687, "c": 14.489, "beta": 90.44}, "sites": [["Na", "8f", 0.1263, 0.1353, 0.4644], ["Zn", "4e", 0, 0.2277, 0.25], ["Zn", "8f", 0.0056, 0.3138, 0.8675], ["Se", "8f", 0.1418, 0.3291, 0.068], ["Se", "8f", 0.1843, 0.1037, 0.7319], ["O", "8f", 0.0291, 0.3969, 0.1396], ["O", "8f", 0.0695, 0.2088, 0.9832], ["O", "8f", 0.1009, 0.0861, 0.6362], ["O", "8f", 0.1267, 0.3122, 0.779], ["O", "8f", 0.1302, 0.086, 0.2977], ["O", "8f", 0.1746, 0.4499, 0.5245]], "relaxed_in": "r²SCAN+D4", "starting_structure": "a measured one from the Crystallography Open Database", "before_relaxation": {"space_group": "C2/c", "cell": {"a": 12.141, "b": 6.731, "c": 14.552, "beta": 90.17}, "sites": [["Na", "8f", 0.1274, 0.1345, 0.463], ["Zn", "4e", 0, 0.2201, 0.25], ["Zn", "8f", 0.005, 0.3173, 0.8678], ["Se", "8f", 0.1392, 0.3296, 0.0681], ["Se", "8f", 0.1821, 0.1061, 0.7315], ["O", "8f", 0.0286, 0.393, 0.1397], ["O", "8f", 0.0703, 0.2133, 0.9828], ["O", "8f", 0.1, 0.0855, 0.6373], ["O", "8f", 0.1248, 0.3113, 0.7776], ["O", "8f", 0.1312, 0.0825, 0.2971], ["O", "8f", 0.1694, 0.4487, 0.5275]]}}, "measured": ["Measured at 293 K: a = 12.141 Å, b = 6.731 Å, c = 14.552 Å and β = 90.17° (Lü et al., Journal of Solid State Chemistry, 2016; COD 1560651). The relaxed volume is 2.1% smaller. In the measured cell, the relaxed fractional coordinates put every atom within 0.08 Å of its measured place."], "notes_on_the_results": {"notes": ["Relaxed Na₂Zn₃(SeO₃)₄: space group C2/c, 42 atoms in the primitive cell, 13.85 Å³ per atom, 4.28 g/cm³", "Neighbours: Na has 7 O (6 at 2.35 to 2.53 and 1 at 2.96 Å) [1 more O at 3.42 Å]. Zn1 has 4 O (2 at 1.95 and 2 at 1.99 Å) [ZnO₄ tetrahedron, angles 98 to 122°]. Zn2 has 5 O (4 at 1.95 to 1.99 and 1 at 2.64 Å) [1 more O at 2.83 Å]. Se1 and Se2 have 3 O at 1.66 to 1.77 Å [SeO₃ trigonal pyramid]. O1 has 1 Se at 1.77 Å, 2 Zn at 1.98 and 1.99 Å and 1 Na at 2.96 Å. O2 has 1 Se at 1.70 Å, 1 Zn at 1.97 Å (Se–O–Zn 130°) and 2 Na at 2.42 and 2.52 Å. O3 and O5 have 1 Se at 1.71 to 1.72 Å, 1 Zn at 1.95 to 1.99 Å (Se–O–Zn 110 to 118°) and 1 Na at 2.44 to 2.53 Å. O4 has 1 Se at 1.70 Å and 2 Zn at 1.95 and 2.64 Å. O6 has 1 Se at 1.66 Å and 2 Na at 2.35 and 2.46 Å. The shortest Na–Zn distance is 3.15 Å, Zn–Zn 3.41 Å and Na–Na 3.49 Å.", "Formation energy: −1.339 eV per atom, from bcc Na (space group Im-3m), hcp Zn (space group P6_3/mmc), trigonal Se (space group P3_121) and O₂ molecules.", "Magnetism: no moments survive from a start with parallel spins.", "Band gap (r²SCAN+D4): 4.05 eV, indirect, from the zone-boundary point k = (1, 0, 0) to a point near k = (0, 0.23, 0). The least direct gap is 4.20 eV, at a point near k = (0.39, 0, −0.28). Here k is in the reciprocal axes of the conventional cell."]}, "run_times": {"this_calculation": ["The learned potential PET-MAD, first guess at the structure, which DFT may not use (42 atoms): 13 s on 4 vCPUs (Intel Xeon).", "r²SCAN+D4 single point, 2 runs (42 atoms): 28 s (72 k-points) and 37 s (16 k-points, spin-polarised) on 16 vCPUs (Intel Xeon).", "r²SCAN+D4 relaxation (42 atoms, 16 k-points, 8 steps): 26 s on 16 vCPUs (Intel Xeon).", "r²SCAN+D4 single point with band energies, 3 runs (42 atoms, 16 k-points): from 30 s (bands at 26 k-points) to 60 s (bands at 30 k-points) on 16 vCPUs (Intel Xeon), summing to 2.2 min.", "Together these used 61 vCPU-minutes."]}}